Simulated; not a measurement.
{"property": "capture of carriers at a defect's level", "host": "bixbyite Y₂O₃", "formula": "Y2O3", "space_group": "Ia-3", "defect": "Sb on a site of Y", "symbol": "Sb_Y", "level": "(-3/-4)", "lies_on": "site 2 of Y's 2 kinds (6 O at a mean 2.28 Å in the crystal)", "series": ["Capture at the levels of Sb_Y in bixbyite Y₂O₃", "Capture at the (-3/-4) level of Sb_Y in bixbyite Y₂O₃, alone and with a neighbouring defect", "Capture at the (-3/-4) level of defects on a site of Y in bixbyite Y₂O₃", "Capture at the (-3/-4) level of Sb on a cation's site, in several hosts"], "method": "Every value is calculated by DFT, and not measured, in our plane-wave PAW DFT code. Each is under its method's name: the screened hybrid HSE06; DD-r²SCAN, which is r²SCAN with a share of 1/ε∞ = 0.267 of unscreened exact exchange; the middle-range hybrid HISS; or plain r²SCAN, whose gap is too narrow. The cell has 160 sites, on r²SCAN's lattice, with one mean-value k-point and smooth cutoffs centred on 510 eV (HSE06 and HISS) and 540 eV (DD-r²SCAN and r²SCAN). Each charge's start came from a search of many sites, shapes and spins in r²SCAN and HSE06. HSE06 relaxed those starts. To find two states that a downhill path joins, one charge's structure is then given the other charge and relaxed. Each method relaxed both states at those spins, and followed each along the line through the minima, with closed shells kept unpolarised. Lower electronic states were searched for at both minima's structures, and not at the other points. The points take a looser SCF tolerance than the default, which moved a test's energy by under 0.2 meV. Where the carrier leaves its orbital on the defect, the difference of the two curves is extended as a straight line. Levels have Kumagai and Oba's correction (Phys. Rev. B 89, 195205), and count from that method's own band edges. The ions beyond the cell are added, as a second vibration that a point charge displaces, to the relaxation energies, Huang–Rhys factors, light, barriers and cross-sections. Cross-sections follow Alkauskas, Yan and Van de Walle (Phys. Rev. B 90, 075202), on each method's anharmonic curves. All take HSE06's electron–phonon coupling with the bands within 26 meV of the edge, uncorrected for the cell's charge, and a point charge's Sommerfeld factor at HSE06's harmonic mean mass. That analysis is by our own code. There is no spin–orbit coupling, dispersion term, vibrational entropy or narrowing of the gap by vibrations.", "lab_check": {"result": "This kind missed most of the marks that were set before it was compared with measurements. Only its levels passed. The figures are HSE06's, mostly for Si, Ge and GaN, and no gate oxide or silicon nitride was checked.", "levels": "Passed in HSE06 and DD-r²SCAN, and missed in the other two. 55 of 57 were found, and missed by 0.13 eV on average (10% of the gap), and by up to 0.67. DD-r²SCAN's missed by 0.13, HISS's by 0.18 and r²SCAN's by 0.28. Differences within a host missed by 0.14 eV, which is 90% of their mean size, though those over 0.2 eV had the right sign in 93% of pairs. The only three in oxides (Ga₂O₃ and ZnO) were all about 0.4 eV too shallow (34 to 71% of their depth). HSE06's gaps of GaN and AlN are 8% too narrow, and the other hybrids' 5 to 16% too wide. Oxides' gaps may be further off.", "relaxation_energies": "Missed. 20 were too large by 0.17 eV on average (53% of the measured mean), as an offset and not a factor, and the other hybrids' were larger still. In GaN about 0.07 eV of that comes from how the measured ones are defined. Changes within a host were good to 28%, and those over 0.1 eV had the right sign in 96% of pairs. Ten phonon energies were 37% too low, largely as they leave out the ions beyond the cell.", "light": "Missed. All 16 energies were too low, by 0.45 eV on average (17%; DD-r²SCAN's missed by 12% and HISS's by 11%) and by up to 1.3 in ZnO, though changes over 0.2 eV within a host all had the right sign. Ten widths in GaN were within 11% on average, but their order was unreliable.", "cross_sections": "Missed badly. 30 of 44 got a value. The 16 that release under three times their relaxation energy were off by a median factor of 10, and by up to 10⁵. The other 14 were off by a median factor of about 6,000, and by up to 10¹⁰ or more, nearly all too low, as were all 7 at attractive centres.", "barriers": "Missed. The cross-sections' own had a value for only 11, which missed by 0.02 eV on average, or as much as their size. Of the 16 classical barriers on the curves, 8 were under 0.1 eV, and the rest were 0.12 to 2.3 eV. So a high barrier or a small cross-section here doesn't show that the real capture is slow."}, "known_error": "A random sample, of 69 levels of 25 defects, was repeated in HSE06 in a cell about twice as large, at one k-point. In gaps over 2 eV the levels moved by 0.3% of the gap on average, the relaxation energies by 1.5% of their mean and the barriers by 5% of theirs. In narrower gaps those were 1.3%, 7% and 27%, the last mostly in a few cases. Cross-sections typically moved under twofold, but at worst by over 10⁵ (in Ge). By the later, fuller set of those repeats, about one in nine distances between the minima, and one in seven Huang–Rhys factors, moved by 10% or more. Searching 26 crossings in all coordinates changed their barriers by about 20% of their mean, and lowered 5 by over 0.1 eV. In a small cell, VASP's HSE06 repeated 172 sums of the two relaxation energies to 0.3% of their mean in the wider gaps, and to 0.5% in the narrower. In one more it ended in another electronic state, and was 55% higher. A barrier that rests on an extended curve is rough. Searching 47 defects again, with three times the random moves, found a state that was over 0.1 eV lower at 5 of their 154 stable charges (3%), all in oxides.", "definitions": "Q is the mass-weighted distance along the straight line from the higher charge's minimum (x = 0) to the lower's (x = 1). A charge's relaxation energy is its energy at the other's structure above its own minimum. Its phonon energy is from the cell's curvature along Q about that minimum, and its Huang–Rhys factor counts the phonons in its relaxation. A barrier on the curves is the least classical energy at which the two states meet, with the carrier at its band's edge. Tunnelling or a crossing off the line can make a real activation energy far lower, and a repulsive centre's field adds to it. Marcus's is (released − λ)²/4λ, for the mean relaxation energy λ, where the two are within twofold. A capture is inverted if it releases more than the final charge's relaxation energy. Light's energies are vertical ones, between the level and that band's edge. They're given where they lie in the gap and both charges keep the carrier on the defect, and don't show that it glows. A width is at half height, for a Gaussian. It takes one vibration along the line for all those in the cell, and so is narrower than they would give wherever soft and stiff ones both take part. A cross-section is for direct capture by many phonons alone, into one final structure, and is the coefficient over √(3kT/m), with the density-of-states mass. It leaves out capture through excited or hydrogen-like states, other vibrations, Auger capture and light, so a real one can be far larger. The carrier is taken to be in its band, though many oxides trap holes by themselves. A host's atom between the sites, with an empty site beside it, has sometimes just swung aside by about 1 Å, with its bonds whole. A small v is a vacancy.", "notes_with_values_in_HSE06_unless_they_name_another_method": ["In this host HSE06 traps a hole with no defect, about 0.13 eV from its band's edge. So a defect binds one only by as much as its level is deeper than that.", "Some of these results are doubtful; see the notes after them."], "band_gap_eV": {"HSE06": 5.66, "DD-r²SCAN": 6.82, "HISS": 6.42, "r²SCAN": 4.67}, "level_above_valence_band_eV": {"HSE06": 5.01, "DD-r²SCAN": 5.8, "HISS": 5.7, "r²SCAN": 4.33}, "distance_between_the_minima_u½Å": {"HSE06": 3.16, "DD-r²SCAN": 3.05, "HISS": 3.1, "r²SCAN": 3.15}, "longest_move_of_an_atom_Å": {"HSE06": 0.23, "DD-r²SCAN": 0.22, "HISS": 0.22, "r²SCAN": 0.23}, "part_of_each_relaxation_energy_from_ions_beyond_the_cell_eV": 0.29, "states": [{"charge": -3, "net_spin_μB": 1, "structure_in_HSE06": "One Sb lies between the sites, with 2 O at 2.16 Å. A 6-fold site of Y is empty, 1.01 Å from the Sb.", "relaxation_energy_eV": {"HSE06": 1.0, "DD-r²SCAN": 1.03, "HISS": 1.05, "r²SCAN": 0.97}, "phonon_energy_meV": {"HSE06": 24, "DD-r²SCAN": 25, "HISS": 25, "r²SCAN": 23}, "Huang_Rhys_factor": {"HSE06": 34.0, "DD-r²SCAN": 33.0, "HISS": 34.0, "r²SCAN": 33.0}}, {"charge": -4, "net_spin_μB": 0, "structure_in_HSE06": "One Sb lies between the sites, with 2 O at 2.20 Å. A 6-fold site of Y is empty, 1.24 Å from the Sb.", "relaxation_energy_eV": {"HSE06": 1.06, "DD-r²SCAN": 1.09, "HISS": 1.11, "r²SCAN": 1.0}, "phonon_energy_meV": {"HSE06": 27, "DD-r²SCAN": 28, "HISS": 28, "r²SCAN": 26}, "Huang_Rhys_factor": {"HSE06": 33.0, "DD-r²SCAN": 32.0, "HISS": 33.0, "r²SCAN": 31.0}}], "electron_capture": {"reaction": "Sb_Y(-3) + e⁻ → Sb_Y(-4)", "centre": "repulsive", "energy_released_eV": {"HSE06": 0.65, "DD-r²SCAN": 1.02, "HISS": 0.72, "r²SCAN": 0.34}, "barrier_on_the_curves_eV": {"HSE06": 0.04, "DD-r²SCAN": 0.0, "HISS": 0.03}, "Marcus's_barrier_eV": {"HSE06": 0.04, "DD-r²SCAN": 0.0, "HISS": 0.03, "r²SCAN": 0.11}, "absorbed_light_that_frees_the_carrier_eV": {"HSE06": 1.65, "DD-r²SCAN": 2.05, "HISS": 1.77, "r²SCAN": 1.31}, "doubts_on_the_cross_section": "A point charge overstates the repulsion of so heavy or weakly screened a carrier.", "direct_multiphonon_cross_section_at_300_K_cm²": {"HSE06": 1.5e-20, "DD-r²SCAN": 6.8e-20, "HISS": 1.8e-20, "r²SCAN": 8.4e-22}, "its_range_among_the_hybrids_in_decades": 0.7, "in_HSE06": {"coupling_eV_per_u½Å": 0.015, "coupling_taken_at": "Sb_Y(-4)", "Sommerfeld_factor_at_300_K": 1.7e-05, "coefficient_at_300_K_cm³_per_s": 2.5e-13, "cross_section_cm²": {"150 K": 3.8e-22, "450 K": 8.4e-20}, "its_activation_energy_near_300_K_eV": 0.12}}, "hole_capture": {"reaction": "Sb_Y(-4) + h⁺ → Sb_Y(-3)", "centre": "attractive", "energy_released_eV": {"HSE06": 5.01, "DD-r²SCAN": 5.8, "HISS": 5.7, "r²SCAN": 4.33}, "barrier_rests_on_an_extended_curve_in": "r²SCAN", "barrier_on_the_curves_eV": {"HSE06": "over 2.5", "DD-r²SCAN": "over 2.5", "HISS": "over 2.5", "r²SCAN": "over 2.5"}, "Marcus's_barrier_eV": {"HSE06": "over 2.5", "DD-r²SCAN": "over 2.5", "HISS": "over 2.5", "r²SCAN": "over 2.5"}, "emitted_light_eV": {"HSE06": 4.01, "DD-r²SCAN": 4.77, "HISS": 4.65, "r²SCAN": 3.36}, "its_width_at_0_K_eV": {"HSE06": 0.46, "DD-r²SCAN": 0.47, "HISS": 0.47, "r²SCAN": 0.45}, "doubts_on_the_cross_section": "In HSE06 the capture releases over three times its relaxation energy, where one vibration gives far too little, and other routes usually take over. An attractive centre often captures much faster through its hydrogen-like states.", "direct_multiphonon_cross_section_at_300_K_cm²": {"HSE06": "under 1e-24", "DD-r²SCAN": "under 1e-24", "HISS": "under 1e-24", "r²SCAN": "under 1e-24"}, "in_HSE06": {"coupling_eV_per_u½Å": 0.0062, "coupling_taken_at": "Sb_Y(-3)", "Sommerfeld_factor_at_300_K": 80.0}}, "agreement_between_methods": {"the_level_lies": {"in the gap's upper half": "HSE06, DD-r²SCAN, HISS and r²SCAN"}, "the_lower_barrier_on_the_curves_is": {"the electron's": "HSE06, DD-r²SCAN, HISS and r²SCAN"}, "the_electron's_capture_is": {"not inverted": "HSE06, DD-r²SCAN, HISS and r²SCAN"}, "the_hole's_capture_is": {"inverted": "HSE06, DD-r²SCAN, HISS and r²SCAN"}, "range_of_λ_among_the_hybrids_as_percent_of_its_mean": 5}, "atoms_in_HSE06": {"orbital_that_takes_the_carrier": "By Löwdin's projections at x = 0.5 and one k-point, which can make like atoms differ, it has 55% on Sb1 (mostly p), 5% on Y2 (mostly d) and 5% on Y1 (mostly d), and 1% on the half of the atoms that is furthest from the defect.", "bonds_and_near_distances_that_change_most_Å_from_-3_to_-4": ["Y3–O7 2.437 → 2.532", "O8–Y4 2.438 → 2.532", "Y2–O10 2.368 → 2.439", "Y1–O9 2.368 → 2.439", "O2–Y5 2.155 → 2.094", "Y6–O1 2.155 → 2.095"], "columns": "atom | place at x = 0, in Å from the defect's middle | move to x = 1, in Å | moments at x = 0 and 1, in μB | Bader charges likewise", "nearest_atoms": ["Sb1 | 0.50 0.00 0.00 | 0.23 0.00 0.00 | 0.48 0.00 | 0.13 -0.42", "O1 | 1.26 1.36 -1.49 | -0.01 0.07 -0.08 | 0.07 0.00 | -1.44 -1.43", "O2 | 1.26 -1.36 1.49 | -0.01 -0.07 0.08 | 0.07 0.00 | -1.44 -1.43", "O3 | -1.87 1.70 -1.44 | -0.09 0.05 -0.05 | 0.02 0.00 | -1.47 -1.48", "O4 | -1.87 -1.70 1.44 | -0.09 -0.05 0.05 | 0.02 0.00 | -1.47 -1.48", "O5 | -1.64 -1.60 -1.97 | -0.01 -0.01 -0.01 | 0.01 0.00 | -1.45 -1.45", "O6 | -1.64 1.60 1.97 | -0.01 0.01 0.01 | 0.01 0.00 | -1.45 -1.45", "Y1 | 2.48 0.05 2.63 | 0.00 0.01 -0.06 | 0.05 0.00 | 2.20 2.16", "Y2 | 2.48 -0.05 -2.63 | 0.00 -0.01 0.06 | 0.05 0.00 | 2.20 2.16", "Y3 | 2.50 2.67 -0.32 | 0.00 -0.06 0.02 | 0.04 0.00 | 2.20 2.18", "Y4 | 2.50 -2.67 0.31 | -0.01 0.06 -0.02 | 0.04 0.00 | 2.20 2.18", "Y5 | -0.20 -2.37 2.71 | -0.03 0.00 0.01 | 0.01 0.00 | 2.22 2.22", "Y6 | -0.20 2.37 -2.71 | -0.03 0.00 -0.01 | 0.01 0.00 | 2.22 2.22", "O7 | 0.97 4.03 -1.63 | -0.04 0.04 -0.02 | 0.00 0.00 | -1.49 -1.49", "O8 | 0.97 -4.03 1.63 | -0.04 -0.03 0.02 | 0.00 0.00 | -1.49 -1.49", "O9 | 1.45 -1.46 4.14 | -0.01 0.00 0.03 | 0.00 0.00 | -1.49 -1.48", "O10 | 1.45 1.45 -4.14 | -0.01 0.00 -0.03 | 0.00 0.00 | -1.49 -1.48"]}, "curves_in_HSE06": {"columns": "x | Q in u½Å | the cell's energy in eV above its own minimum, of Sb_Y(-3) | of Sb_Y(-4). Brackets mark a point that the curve leaves out, as one charge's electrons are changing their state there or before it, and a dash one that wasn't obtained.", "points": ["-2.17 | -6.86 | (2.241) | –", "-1.51 | -4.78 | 1.365 | –", "-0.96 | -3.03 | 0.583 | (2.325)", "-0.45 | -1.42 | 0.133 | 1.477", "0.00 | 0.00 | 0.000 | 0.762", "0.25 | 0.79 | 0.043 | 0.444", "0.50 | 1.58 | 0.174 | 0.204", "0.75 | 2.37 | 0.396 | 0.053", "1.00 | 3.16 | 0.711 | 0.000", "1.41 | 4.47 | 1.443 | 0.150", "1.82 | 5.76 | 2.428 | 0.610", "2.23 | 7.06 | 3.702 | 1.407", "2.66 | 8.41 | 5.338 | 2.605"]}, "host_crystal": {"primitive_cell_Å": ["5.3045 5.3045 5.3045", "5.3045 -5.3045 -5.3045", "-5.3045 5.3045 -5.3045"], "supercell_matrix": [[-1, 1, 0], [0, -1, 1], [1, 2, 1]], "nearest_image_Å": 15, "means_over_directions_in_r²SCAN": {"optical_permittivity": 3.75, "static_permittivity": 12.8, "mean_longitudinal_optical_phonon_meV": 74}, "masses_of_one_band_and_valley_in_HSE06": {"electron": {"density_of_states": 0.52, "harmonic_mean": 0.52}, "hole": {"density_of_states": 2.9, "harmonic_mean": 2.5}}}, "notes_on_the_results": {"notes_with_values_in_HSE06_unless_they_name_another_method": ["In Sb_Y(-3), Sb has left its site.", "Sb_Y(-3) is never the lowest charge (a negative U), by at least 0.23 eV: -2 and -4 are equal at 5.24 eV from the valence band's edge.", "In Sb_Y(-4), Sb has left its site.", "The search for starts, in HSE06 or r²SCAN, met a state well under its own lowest Sb_Y(-4), at this charge or another, in which the host had rearranged further or another defect had formed. That state wasn't taken as a start."]}, "run_times": ["HSE06 relaxation and search for lower electronic states in our DFT code, 3 runs (160 atoms): 33 to 34 s each on one H100.", "HSE06 in our DFT code: both charges' relaxations, the points of both curves, and the searches for lower electronic states (160 atoms): 240 s on one H100.", "HSE06 relaxation of the perfect supercell, and band edges in the primitive cell, in our DFT code (160 atoms): 20 s on one H200.", "HSE06 electron–phonon couplings with the band edges in our DFT code (160 atoms): 301 s on one H100.", "DD-r²SCAN in our DFT code: both charges' relaxations, the points of both curves, and the searches for lower electronic states (160 atoms): 307 s on one H100.", "DD-r²SCAN relaxation of the perfect supercell, and band edges in the primitive cell, in our DFT code (160 atoms): 20 s on one H200.", "HISS in our DFT code: both charges' relaxations, the points of both curves, and the searches for lower electronic states (160 atoms): 272 s on one H100.", "HISS relaxation of the perfect supercell, and band edges in the primitive cell, in our DFT code (160 atoms): 37 s on one H200.", "r²SCAN in our DFT code: both charges' relaxations, the points of both curves, and the searches for lower electronic states (160 atoms): 1,408 s on 32 vCPUs (AMD EPYC 9755).", "r²SCAN relaxation of the perfect supercell, and band edges in the primitive cell, in our DFT code (160 atoms): 18 s on 32 vCPUs (AMD EPYC)."]}